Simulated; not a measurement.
{"formula": "BaCo2SbF8", "space_group": "P-1", "property": "magnetic ground state among collinear orders", "method": {"name": "r²SCAN+U (U = 2.3 eV on Co)", "program": "dft", "known_error": "On oxides and halides with a U in our tests, it told rightly whether a magnet has a net moment or is an antiferromagnet in 158 of 184, missed measured ordered moments by 0.3 μB on average, and gave an order to 10 of 11 that really have none. Its competing phases and elements may have used one too. Put on one zero, their energies agreed within 0.13 meV per atom in nine of ten, but about one magnetic run in fifty ended in another state."}, "notes": ["The moments are spins alone, and a site's is that within a sphere whose radius is about 0.4 of its atom's shortest bond.", "The values with spin–orbit coupling rest on a further run, with no atom moved and the spins started along c. All the others leave it out."], "caution": "Some of these results are doubtful; see the notes after them.", "structure": {"cell": {"a": 4.308, "b": 5.279, "c": 8.239, "alpha": 95.67, "beta": 91.18, "gamma": 94.92}, "sites": [["Ba", "1a", 0, 0, 0], ["Co", "2i", 0.4818, 0.534, 0.7033], ["Sb", "1b", 0, 0, 0.5], ["F", "2i", 0.0897, 0.2598, 0.3078], ["F", "2i", 0.134, 0.25, 0.7296], ["F", "2i", 0.4064, 0.7393, 0.4912], ["F", "2i", 0.4575, 0.736, 0.92]], "relaxed_in": "r²SCAN+U (U = 2.3 eV on Co)", "starting_structure": "a calculated one from the Alexandria database"}, "values": {"magnetic_order": "ferromagnetic", "kind_of_order_is_decided_in_this_method": false, "net_moment_μB_per_formula_unit": 5.0, "magnetisation_T": 0.31, "site_moments_μB": {"Co": 2.23}, "spin_polarisation_at_fermi_level_percent": -100, "whole_band_gap_of_the_insulating_spin_eV": 3.18, "with_spin_orbit": {"sizes_of_spin_moments_μB": {"Co": 2.24}, "net_spin_moment_μB_per_formula_unit": 5.0}, "without_it_on_the_same_k_points": {"sizes_of_spin_moments_μB": {"Co": 2.23}, "net_spin_moment_μB_per_formula_unit": 5.0}, "list_of_orders": [{"order": "spins opposed in none of the Co–Co pairs at 3.34 Å, all at 4.94 Å and none at 5.28 Å", "energy_meV_per_magnetic_atom": -0.1}, {"order": "parallel spins", "energy_meV_per_magnetic_atom": 0}, {"order": "spins opposed in none of the Co–Co pairs at 3.34 Å, all at 4.94 Å and all at 5.28 Å", "energy_meV_per_magnetic_atom": 2.9}, {"order": "spins opposed in none of the Co–Co pairs at 3.34 Å, none at 4.94 Å and all at 5.28 Å", "energy_meV_per_magnetic_atom": 3.1}, {"order": "spins opposed in all of the Co–Co pairs at 3.34 Å, all at 4.94 Å and all at 5.28 Å", "energy_meV_per_magnetic_atom": 3.8}]}, "ground_state": {"method": "r²SCAN+U", "program": "dft", "energy_above_hull_meV_per_atom": 307}, "notes_on_the_results": {"notes": ["A second start reached a lower form with another magnetic state, so the kind of order isn't decided.", "By their coarse meshes of k-points, the list's energies can be several meV off.", "The polarisation is averaged over about 0.1 eV, and is negative since it favours the minority spin.", "Started from a learned potential's guess instead, DFT relaxes the crystal into another form, with space group P-1 and 16.24 Å³ per atom, which is 61 meV per atom lower, and which the energy above the hull doesn't count. That form is antiferromagnetic, with moments of up to 2.59 μB within atomic spheres.", "The magnetic order is undecided, since the lowest states are too close to rank with confidence. One of them has opposed spins and no net moment, and the values are for another.", "No state is clearly lower than this one, of those found from 17 collinear starts. The list's distances and energies, per Co, are from rougher runs with fewer k-points, on the structure relaxed from parallel spins. With the full k-points, and relaxed only where that promised a gain, the best other state lies 0.1 meV per Co lower. That is so slight that parallel spins are shown by convention. The list leaves out further states, from +4.1 up.", "The electrons with a U may settle in several states, and this is the lowest that a search found in this cell.", "The ground state's Fermi level lies about 0.1 eV above a gap of about 2.0 eV, with 1 electron between them for every 12 atoms. It is a half-metal, with its gap in the majority spin.", "The crystal comes out as a metal with its U, which suits insulators: a U favours moments, and an order of charges or orbitals that would open a gap can be missed."]}}